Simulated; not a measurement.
{"material": "Pt₇Sb", "family": "compounds of solder joints and wire bonds", "design": {"compound": "Pt7Sb", "pad": "Pt", "solder": "Sb"}, "formula": "Pt7Sb", "started_from": "a structure of the plain compound from a list of calculated crystals, which a learned potential may have relaxed", "space_group_of_that_start": "Fm-3m", "method": "r²SCAN, at 0 K, with the cell and atoms relaxed and without spin–orbit coupling", "check_against_measurements": {"summary": "For plain compounds the change of volume passed its check against diffraction, where differences between two missed by 1.6 percentage points (root mean square, 106 crystals), or 2.1 for those of Fe and Co (19). Differences in the heat missed calorimetry's by 11 kJ for each mole of atoms on 44 crystals, and by 9 on 8 of Fe and Co. Young's modulus was compared with measurements on 15, one of them calculated in another structure, while Fe₃Al, tried later, gave no value. The energy above rivals is unchecked.", "properties": {"change of volume": {"bar": "met", "least_change_taken_as_resolved": "2.2 percentage points"}, "heat of reaction": {"bar": "missed, with an error in a change of 11 kJ for each mole of atoms, against a bar of 8 and 27 for predicting no change", "least_change_taken_as_resolved": "11.1 kJ/mol of atoms"}, "Young's modulus": {"bar": "missed, with an error in a ratio of a factor of 1.33, against a bar of 1.22 and 1.58 for predicting no change", "least_change_taken_as_resolved": "34%"}}}, "warnings": "The compound is in the lowest of the ordered structures that were tried, which isn't always the one that is known, and it may form only when hot or under pressure. Most measured compounds of Cu, Ni, Fe and Co give out more heat than is calculated, so a positive heat needn't mean that one doesn't form. The rivals are the elements and a list of binary compounds, calculated in the same way, with no solid solutions or ternary compounds. Phonons aren't tested.", "volume_change_on_forming_from_the_solid_elements_percent": -8.23, "heat_of_formation_kJ_per_mole_of_atoms": -9.5, "energy_above_its_rivals_kJ_per_mole_of_atoms": 1.95, "rivals_lowest_mixture_by_shares_of_the_atoms": {"Pt": 0.688, "Pt3Sb2": 0.312}, "largest_move_of_an_atom_on_relaxing_angstrom": 0.0, "largest_strain_of_the_cells_shape_percent": 0.0, "passes_the_test_of_stability": true, "test_of_stability": "On relaxing, no atom moves by over 0.6 Å and the cell's shape strains by at most 12%. The crystal also lies at most 5 kJ for each mole of atoms above its rivals, or, if the compound without additives already lies above its own rivals, at most 5 kJ more than that.", "volume_cubic_angstrom_per_atom": 15.905, "density_g_per_cm3": 19.411, "structure_before_relaxing": {"cell_angstrom": [[0.0, 4.0197, 4.0197], [4.0197, 0.0, 4.0197], [4.0197, 4.0197, 0.0]], "symbols": ["Sb", "Pt", "Pt", "Pt", "Pt", "Pt", "Pt", "Pt"], "fractional_positions": [[0.0, 0.0, -0.0], [0.5, 0.5, 0.5], [0.0, 0.0, 0.5], [0.0, 0.5, -0.0], [0.5, -0.0, 0.5], [0.5, 0.5, -0.0], [0.5, 0.0, -0.0], [-0.0, 0.5, 0.5]]}, "structure_after_relaxing": {"cell_angstrom": [[0.0, 3.992, 3.992], [3.992, 0.0, 3.992], [3.992, 3.992, 0.0]], "symbols": ["Sb", "Pt", "Pt", "Pt", "Pt", "Pt", "Pt", "Pt"], "fractional_positions": [[0.0, 0.0, -0.0], [0.5, 0.5, 0.5], [0.0, 0.0, 0.5], [0.0, 0.5, -0.0], [0.5, 0.0, 0.5], [0.5, 0.5, 0.0], [0.5, 0.0, -0.0], [0.0, 0.5, 0.5]]}, "hill_moduli_GPa": {"young": 103.2, "bulk": 240.0, "shear": 36.1}, "elastic_constants_in_the_relaxed_structures_axes_GPa": [[276.5, 221.8, 221.8, -0.0, 0.0, -0.0], [221.8, 276.5, 221.8, -0.0, 0.0, -0.0], [221.8, 221.8, 276.5, -0.0, 0.0, -0.0], [-0.0, -0.0, -0.0, 43.5, 0.0, -0.0], [0.0, 0.0, 0.0, 0.0, 43.5, -0.0], [-0.0, -0.0, -0.0, -0.0, -0.0, 43.5]], "elasticity": "Voigt order xx, yy, zz, yz, xz, xy, with engineering shears, from stresses under strains of about 1% with the atoms relaxed. The moduli are Hill's means for random grains.", "run_times": ["r²SCAN relaxation of the cell, 2 runs (8 atoms): 14 to 18 s each on 16 vCPUs (AMD EPYC).", "r²SCAN relaxation in a strained cell, 3 runs (8 atoms): 24 to 29 s each on 16 vCPUs (AMD EPYC, Intel Xeon).", "r²SCAN bands in the DFT code (8 atoms): 8 s on 16 vCPUs (AMD EPYC)."]}